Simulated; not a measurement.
{"formula": "Cu2MoS4", "space_group": "I-42m", "property": "lattice thermal conductivity", "of": {"temperature_K": 600}, "method": {"name": "the phonons' Boltzmann equation with three-phonon, four-phonon and isotope scattering, and wave-like tunnelling between branches, on forces from r²SCAN+rVV10", "program": "The DFT code, phono3py 4.13 and FourPhonon 1.3, with our own scripts for the force constants", "known_error": "In our test of r²SCAN+rVV10 near 300 K on 14 crystals of layers or chains, and none of molecules, it was typically a factor of 1.4 from the measured value, and mostly too high."}, "notes": ["The crystal is taken as perfectly ordered, and any mixing of its elements on one kind of site, as in a solid solution, would usually lower the conductivity, and greatly if their masses differ widely.", "The conductivity is a mean over directions, for the perfect lattice as it is at 0 K, whether or not that survives to this temperature.", "The force constants were fitted to the forces in 148 randomly displaced supercells, with Born charges found by perturbation theory with r²SCAN.", "Across weak bonds the value is the least sure: in three layered crystals, other random supercells moved it by 11 to 24%, and the ratio of the best direction to the worst by up to 37%.", "The strongest bonds set the cubic forces' share, which says little of a loosely held atom.", "The carriers' medians are weighted by the heat that each mode carries, and that of the free path needn't be the product of the other two. These medians follow whichever modes still carry the heat, so more scattering can raise them.", "The carriers' speed along a direction is only its part that way, and the figures that name no direction are of the mean.", "Branches are counted from the lowest at each wavevector.", "The phonons' mesh has 1,694 wavevectors, and a listed mode's share of the heat is that of all its equivalent wavevectors together. The modes nearest Γ also stand for the longer waves that the mesh misses, so their shares, and those of the lowest frequencies, depend on the mesh. The four-phonon rates are sampled at random, so the lifetime and share of a mode that is scattered mostly that way can be far off.", "Tunnelling between branches is in the conductivity, and is left out of the shares of the heat and of the medians.", "Wavevectors q are in the reciprocal axes of the conventional cell.", "The remaining notes are on the crystal's structure and ground state.", "r²SCAN+rVV10 puts Cu's and Ag's filled d levels too high, so such a compound's gap is typically 0.6 to 1.1 eV too narrow, and can close."], "structure": {"cell": {"a": 5.367, "c": 10.085}, "sites": [["Cu", "4c", 0, 0.5, 0], ["Mo", "2a", 0, 0, 0], ["S", "8i", 0.24, 0.24, 0.1277]], "relaxed_in": "r²SCAN+rVV10", "starting_structure": "a calculated one, made by putting other elements into a structure from the Materials Project or the Crystallography Open Database and relaxing it with the learned potential PET-OMat"}, "values": {"conductivity_W_per_m_K": 3.2, "conductivity_by_axis_W_per_m_K": {"a": 4.4, "b": 4.4, "c": 0.86}, "isotopically_pure_conductivity_W_per_m_K": 3.3, "conductivity_in_100_nm_grains_W_per_m_K": 2.6, "conductivity_by_axis_within_one_100_nm_grain_W_per_m_K": {"a": 3.6, "b": 3.6, "c": 0.55}, "frequency_below_which_heat_is_carried_in_100_nm_grains_cm-1": {"50%": 63, "90%": 129}, "percent_of_heat_by_the_lowest_three_branches_in_100_nm_grains": 65, "lattice_thermal_diffusivity_mm2_per_s": 1.7, "isochoric_heat_capacity_MJ_per_m3_K": 1.93, "heat_carriers": {"median_free_path_nm": 17, "median_speed_km_per_s": 2.4, "median_lifetime_ps": 6.6, "percent_of_heat_capacity_that_carries_half_the_heat": 2.3}, "heat_carriers_along_the_best_direction": {"median_speed_km_per_s": 2.1, "median_lifetime_ps": 6.1, "percent_of_heat_capacity_that_carries_half_the_heat": 1.4}, "heat_carriers_along_the_worst_direction": {"median_speed_km_per_s": 1.6, "median_lifetime_ps": 22, "percent_of_heat_capacity_that_carries_half_the_heat": 0.16}, "frequency_below_which_heat_is_carried_cm-1": {"50%": 54, "90%": 128}, "percent_of_heat_by_frequency_cm-1": {"0 to 20": 9, "20 to 40": 24, "40 to 60": 21, "60 to 80": 16, "80 to 100": 7, "100 to 120": 10, "120 to 140": 6, "140 to 160": 2, "over 160": 5}, "percent_of_heat_by_branch": {"1": 15, "2": 26, "3": 30, "4": 6, "5": 9, "6": 7, "7 to 21": 7}, "modes_that_carry_the_most_heat": [{"branch": 3, "at": "q = (1/11, 0, 1/7)", "equivalent_wavevectors": 8, "frequency_cm-1": 33, "speed_km_per_s": 5.1, "lifetime_ps": 17, "percent_of_heat": 3.2}, {"branch": 2, "at": "q = (1/11, 0, 0)", "equivalent_wavevectors": 4, "frequency_cm-1": 14, "speed_km_per_s": 2.4, "lifetime_ps": 87, "percent_of_heat": 2.1}, {"branch": 3, "at": "q = (1/11, 1/11, 1/7)", "equivalent_wavevectors": 8, "frequency_cm-1": 40, "speed_km_per_s": 4.4, "lifetime_ps": 17, "percent_of_heat": 2.1}, {"branch": 3, "at": "q = (1/11, 0, 0)", "equivalent_wavevectors": 4, "frequency_cm-1": 31, "speed_km_per_s": 5.4, "lifetime_ps": 16, "percent_of_heat": 2.0}, {"branch": 3, "at": "q = (0, 0, 1/7)", "equivalent_wavevectors": 2, "frequency_cm-1": 13, "speed_km_per_s": 2.7, "lifetime_ps": 130, "percent_of_heat": 1.6}, {"branch": 3, "at": "q = (1/11, 0, 2/7)", "equivalent_wavevectors": 8, "frequency_cm-1": 37, "speed_km_per_s": 4.4, "lifetime_ps": 14, "percent_of_heat": 1.5}, {"branch": 2, "at": "q = (2/11, 1/11, 1/7)", "equivalent_wavevectors": 16, "frequency_cm-1": 39, "speed_km_per_s": 3.5, "lifetime_ps": 11, "percent_of_heat": 1.4}, {"branch": 3, "at": "q = (1/11, 1/11, 2/7)", "equivalent_wavevectors": 8, "frequency_cm-1": 43, "speed_km_per_s": 4.0, "lifetime_ps": 16, "percent_of_heat": 1.4}], "heat_capacity_weighted_anharmonic_linewidth_percent_of_frequency": 3.5, "that_linewidth_without_four_phonon_scattering_percent": 2.2, "cubic_forces_at_classical_thermal_displacements_percent_of_harmonic": 24, "four_phonon_percent_of_heat_carrying_phonons_scattering": 17, "tunnelling_percent_of_conductivity": 5}, "ground_state": {"method": "r²SCAN+rVV10", "program": "dft", "energy_above_hull_meV_per_atom": 69, "magnetic_order": "none"}, "notes_on_the_results": {"notes": ["The conductivity would be 23% higher without four-phonon scattering, and 3% lower in the relaxation-time approximation.", "Our own correction for the longest sound waves, which phono3py's mesh samples poorly, gives 7% of the conductivity.", "The grains' walls are taken to scatter every phonon. The conductivity in grains includes 0.17 W/(m K) of tunnelling, which was calculated again with the walls' scattering added to the modes' widths. The values by axis within one grain include tunnelling.", "Tunnelling isn't calculated again for the mean values without four-phonon scattering and with one isotope of each element, but is held at 0.16 W/(m K).", "By the fitted force constants, the lowest optical mode at Γ is 101 cm⁻¹, moving the atoms mostly along c, with 84% of its kinetic energy on Cu and 16% on S; and the lowest mode of the waves that double the cell, at the zone-boundary point q = (0, 0, 1), is 38 cm⁻¹, moving the atoms mostly perpendicular to c, with 39% of its kinetic energy on Cu, 35% on S and 27% on Mo. Under 40 cm⁻¹ the fit can be off by tens of cm⁻¹, and can hide a weak instability. A mode can be low because its atoms are heavy, so these shares needn't show which atom is held most loosely.", "A separate calculation of its harmonic spectrum, by frozen waves, found no imaginary mode at its own wavevectors."]}, "run_times": {"this_property": ["Drawing of randomly displaced supercells: 2 s on 4 vCPUs (AMD EPYC).", "r²SCAN+rVV10 single point, 108 runs: from 5 s (21 atoms, 32 k-points) to 21 s (35 atoms, 12 k-points) on 16 vCPUs, summing to 16 min.", "r²SCAN+rVV10 single point, 44 runs: from 8 s (21 atoms, 12 k-points) to 28 s (28 atoms, 9 k-points) on 4 vCPUs, summing to 11 min.", "r²SCAN DFPT permittivity and Born charges with their ground state (7 atoms, 5×5×5 k-mesh, further k-points of its own for the field's response): 20 s on 4 vCPUs (AMD EPYC).", "phono3py and FourPhonon, phonon Boltzmann transport with three-phonon scattering and randomly sampled four-phonon processes, after a fit of force constants to given forces (7 atoms, 1,694 three-phonon q-points): 3.8 min on 16 vCPUs (AMD EPYC).", "Together these used 6.1 vCPU-hours."]}}